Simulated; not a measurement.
{"subject": "a clean grain boundary", "material": "Ir (fcc)", "boundary": "Σ17 (410)[001] symmetric tilt boundary", "method": "Plane-wave PAW DFT in our DFT code, at 0 K, without vibrations or spin–orbit coupling. The cell is a periodic bicrystal of 52 atoms, with two equivalent boundaries about 13 Å apart. r²SCAN relaxed its atoms (to 0.01 eV/Å, from a shaken start in place of the program's test for saddles) and its third vector, with the other two held at r²SCAN's bulk lattice. The boundary's energy is the bicrystal's excess over the perfect crystal, on the same k-points in the plane. The work of separation is the energy to part one boundary into two faces in the same repeat, so it has no plastic work and no larger reconstruction. The faces are as the cut leaves them, and may keep part of the boundary. r²SCAN relaxed the faces on a coarser mesh, and their energy is on the bicrystal's. The values in PBEsol and RPBE are single points on r²SCAN's structures, scaled evenly to each method's own bulk volume. The bicrystal's mesh has 110 k-points, a Gaussian smearing of 0.15 eV is extrapolated to none, and the smooth cutoff's middle is 570 eV in r²SCAN, 450 eV in PBEsol and 450 eV in RPBE. The search for lower electronic states was on for these energies.", "search": "Potentials only proposed the structures. 2,338 trials, many with annealing, varied the grains' slide and the boundary's number of atoms, in repeats of up to 2 coincidence cells. Most ran on the learned potential NEP89, and the learned potential PET-MAD ranked the best. The first two searches, which were independent, ended on the same energy. r²SCAN relaxed 4 candidates, and this is the lowest that ended soundly, or the simplest within 0.003 J/m² plus 0.7% of it. The cut is the weakest that the potential found among 35 flat and wavy ones.", "lab_check": "This sort missed its lab check, of clean boundaries in metals. The median of three of our higher-energy boundaries stood for a polycrystal. The energies were measured hot, and ours are at 0 K. Works of separation are unchecked.", "our_tests": "These are of samples from all our crystals. Of 62 boundaries searched again, about three times as long and from other seeds, 4 fell by 3 to 5% in energy and no other by over 1%. In 30, grains 1.7 times as thick changed the energy by 1.3% on average (at most 6.5%), and the excess volume by 0.03 Å (10% of its mean). Relaxing 13 again, with no symmetry and the program's own tolerances and test for saddles, left 12 within 0.5%, while one grain of the other transformed. On six, VASP's r²SCAN was within 3% of our DFT code's in the work of separation, and in the energy within 4%, or 0.003 J/m² for a twin of 0.02.", "geometry": {"relation": "The upper grain is the lower one turned by 180° about the boundary's normal.", "disorientation_deg": 28.1, "lower_grain's_directions": {"x": "[001]", "y": "[1-40]"}, "r²SCAN_lattice_constants_A": [3.845, 3.845, 3.845], "in_series": ["symmetric tilt about [001], at 28.1° (the tilt angle, which is 0° on (100))"]}, "boundary_energy_J_m2": {"r²SCAN": 1.995, "PBEsol": 2.175, "RPBE": 1.826}, "work_of_separation_J_m2": {"r²SCAN": 4.58, "PBEsol": 4.8, "RPBE": 3.7}, "agreement": "The methods agree on the sign of the boundary's energy, and span 17% of r²SCAN's value. The methods agree on the sign of the work of separation, and span 24% of r²SCAN's value.", "r²SCAN_form": {"about": "A bond joins atoms within 3.28 Å. An atom is disturbed if its nearest shells, of twelve or more atoms, lie, as a root mean square, over a tenth of the shortest bond from their places in either grain. A hole's radius is the distance from its middle to the nearest nucleus. Counts are for one boundary.", "excess_volume_A3_per_A2": 0.4, "repeat_in_coincidence_cells": 1, "repeat's_area_A2": 30.5, "the_boundary's_plane_is": "a mirror", "disturbed_atoms_per_nm2": 26.2, "net_bonds_missing_per_nm2": 19.7, "bonds_cut_in_separation_per_nm2": 39.4, "shortest_distances_A": {"bicrystal": {"Ir–Ir": 2.3}, "bulk": {"Ir–Ir": 2.72}}, "roomiest_hole's_radius_A": {"bicrystal": 2.38, "bulk": 1.92}}, "r²SCAN_sites": {"about": "The 7 most disturbed of the boundary's unlike sites, and then the bulk's.", "columns": ["element", "height_over_the_boundary_A", "in_each_repeat", "bonds", "shortest_bond_A", "mean_bond_A", "voronoi_volume_A3", "bader_charge_e"], "rows": [["Ir", 1.15, 2, 9, 2.3, 2.65, 15.0, -0.03], ["Ir", 0.0, 1, 10, 2.66, 2.67, 14.6, -0.05], ["Ir", 0.0, 1, 14, 2.67, 2.94, 17.3, 0.02], ["Ir", 1.35, 2, 10, 2.67, 2.71, 16.2, 0.01], ["Ir", 1.79, 2, 11, 2.66, 2.73, 15.3, 0.0], ["Ir", 2.27, 2, 12, 2.57, 2.76, 14.7, 0.01], ["Ir", 2.8, 2, 12, 2.57, 2.73, 14.3, 0.0], ["Ir", "bulk", null, 12, 2.72, 2.72, 14.2, 0.0]]}, "r²SCAN_other_forms": [{"repeat_in_coincidence_cells": 1, "boundary_energy_J_m2": 2.029, "excess_volume_A3_per_A2": 0.4}, {"repeat_in_coincidence_cells": 2, "boundary_energy_J_m2": 2.038, "excess_volume_A3_per_A2": 0.41}], "r²SCAN_structure": {"about": "The relaxed bicrystal, in Cartesian Å. One boundary lies at z = 12.52, and the other at about 0.", "cell": [[3.845, 0.0, 0.0], [-1.922, 7.927, 0.0], [0.0, 0.0, 25.048]], "atoms": ["Ir 1.92 5.43 0.00", "Ir 0.00 3.58 0.00", "Ir 1.92 1.68 1.15", "Ir 1.92 7.73 1.35", "Ir 0.00 5.82 1.79", "Ir 1.92 3.99 2.27", "Ir 0.00 2.09 2.80", "Ir 1.92 0.17 3.24", "Ir 1.92 6.29 3.69", "Ir 0.00 4.43 4.14", "Ir 1.92 2.56 4.63", "Ir 0.00 0.70 5.11", "Ir 0.00 6.75 5.58", "Ir 1.92 4.88 6.01", "Ir 0.00 3.04 6.51", "Ir 1.92 1.18 6.95", "Ir 1.92 7.22 7.41", "Ir 0.00 5.37 7.89", "Ir 1.92 3.50 8.39", "Ir 0.00 1.63 8.83", "Ir 0.00 7.76 9.29", "Ir 1.92 5.84 9.72", "Ir 0.00 3.93 10.25", "Ir 1.92 2.11 10.73", "Ir 0.00 0.20 11.17", "Ir 0.00 6.25 11.37", "Ir 0.00 2.50 12.52", "Ir 1.92 4.35 12.52", "Ir 0.00 6.25 13.68", "Ir 0.00 0.20 13.88", "Ir 1.92 2.11 14.32", "Ir 0.00 3.93 14.79", "Ir 1.92 5.84 15.33", "Ir 0.00 7.76 15.76", "Ir 0.00 1.63 16.22", "Ir 1.92 3.50 16.66", "Ir 0.00 5.37 17.16", "Ir 1.92 7.22 17.63", "Ir 1.92 1.18 18.10", "Ir 0.00 3.04 18.54", "Ir 1.92 4.88 19.04", "Ir 0.00 6.75 19.47", "Ir 0.00 0.70 19.94", "Ir 1.92 2.56 20.41", "Ir 0.00 4.43 20.91", "Ir 1.92 6.29 21.35", "Ir 1.92 0.17 21.81", "Ir 0.00 2.09 22.25", "Ir 1.92 3.99 22.78", "Ir 0.00 5.82 23.26", "Ir 1.92 7.73 23.70", "Ir 1.92 1.68 23.90"]}, "run_times": ["search for the boundary's low forms, on the learned potential NEP89 (in LAMMPS) and the learned potential PET-MAD, 2 runs: 892 to 1,017 s each on 16 vCPUs (AMD EPYC).", "r²SCAN relaxation of the bulk, in our DFT code (1 atoms): 14 s on 16 vCPUs (AMD EPYC).", "r²SCAN relaxation of one form of the boundary, with single points of it and of the perfect crystal, in our DFT code, 4 runs (50 to 106 atoms): 170 to 747 s each on 16 vCPUs (AMD EPYC).", "r²SCAN single points of the bicrystal and the perfect crystal, in our DFT code, 2 runs (50 to 52 atoms): 488 to 1,291 s each on 16 vCPUs (AMD EPYC).", "search for the weakest cut, on the learned potential PET-MAD (52 atoms): 56 s on 16 vCPUs (AMD EPYC).", "r²SCAN relaxation and single point of the cleaved cell, in our DFT code (52 atoms): 874 s on 16 vCPUs (AMD EPYC).", "PBEsol relaxation of the bulk, in our DFT code (1 atoms): 16 s on 16 vCPUs (AMD EPYC).", "PBEsol single points of the bicrystal and the perfect crystal, in our DFT code (52 atoms): 494 s on 16 vCPUs (AMD EPYC).", "PBEsol single point of the cleaved cell, in our DFT code (52 atoms): 256 s on 16 vCPUs (AMD EPYC).", "RPBE relaxation of the bulk, in our DFT code (1 atoms): 12 s on 16 vCPUs (AMD EPYC).", "RPBE single points of the bicrystal and the perfect crystal, in our DFT code (52 atoms): 360 s on 16 vCPUs (AMD EPYC).", "RPBE single point of the cleaved cell, in our DFT code (52 atoms): 335 s on 16 vCPUs (AMD EPYC).", "r²SCAN single points of the bicrystal and the perfect crystal, in our DFT code (104 atoms): 1,859 s on 32 vCPUs (AMD EPYC)."]}